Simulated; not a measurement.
{"formula": "ScPd2Ga", "space_group": "Fm-3m", "property": "vacancy", "of": {"defect": "Pd vacancy", "charge": 0}, "method": {"name": "r²SCAN supercell, relaxed in a fixed cell", "program": "dft", "known_error": "In 25 pure metals the vacancy's energy was 0.3 eV from the measured one on average and up to 1.1 eV off; no alloy or metallic compound was checked, and of magnetic compounds only two oxides, whose O vacancies were 0.3 and 0.9 eV too high."}, "notes": ["It is in a supercell of 64 atoms that repeats every 11.0 Å.", "In the compound the chemical potential of Pd is at most its element's, and wherever it is lower, the vacancy costs less by as much."], "caution": "The crystal's structure or ground state is in some doubt; see the notes after the results.", "structure": {"cell": {"a": 6.336}, "sites": [["Sc", "4a", 0, 0, 0], ["Pd", "8c", 0.25, 0.25, 0.25], ["Ga", "4b", 0.5, 0.5, 0.5]], "relaxed_in": "r²SCAN", "starting_structure": "a measured one from the Crystallography Open Database"}, "values": {"formation_energy_with_its_atom_put_in_its_element_eV": 1.06, "the_same_with_no_atom_moved_eV": 1.44, "element_as": "fcc Pd (space group Fm-3m, ferromagnetic in r²SCAN, unlike the real metal; the moments lower that metal by about 10 meV per Pd atom)", "change_of_net_moment_muB": 0.0}, "ground_state": {"method": "r²SCAN", "program": "dft", "energy_above_hull_meV_per_atom": 0, "magnetic_order": "none"}, "notes_on_the_results": {"notes": ["Relaxing moves the nearest atoms: 4 Sc by 0.25 Å inwards; 4 Ga by 0.09 Å outwards; 6 Pd by 0.05 Å outwards.", "A learned potential (PET-OMat) gave DFT its first guess, and found no other low minimum by pushing the atoms around this vacancy.", "The remaining notes are on the crystal's structure and ground state.", "Learned potentials relaxed some other structures of this formula and put them higher, and DFT didn't calculate them, so one may still be lower."]}, "run_times": {"this_property": ["The learned potential PET-OMat, relaxations of a supercell with a vacancy (63 atoms, 1 defect position): 26 s on 16 vCPUs (AMD EPYC).", "r²SCAN relaxation in a fixed cell, 2 runs (3×3×3 k-mesh, 4 steps): 27 s (63 atoms) and 31 s (64 atoms) on 16 vCPUs (AMD EPYC).", "r²SCAN single point, 4 runs (63 atoms): from 21 s (3×3×3 k-mesh) to 77 s (6×6×6 k-mesh) on 16 vCPUs (AMD EPYC), summing to 3.0 min.", "r²SCAN single point, 2 runs (4 atoms): 5 s (432 k-points) and 8 s (3,456 k-points) on 4 vCPUs (AMD EPYC).", "Together these used 71 vCPU-minutes.", "Its runs, timed or not, include those on the perfect crystal, but not any shared ones behind its element's energy."]}}